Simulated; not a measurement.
{"formula": "InP", "space_group": "F-43m", "property": "the optical frequencies, with the atoms that move in each", "method": {"name": "lattice dynamics at Γ, starting from the crystal as relaxed in HSEsol", "program": "our DFT code", "run_in": "HSEsol", "as_run": ["Our DFT code calculated the vibrations at Γ by perturbation theory in HSEsol, for the relaxed crystal."], "in_general": "The harmonic frequencies at the zone centre of the primitive cell are calculated in the ground state's own method and magnetic order, for a metal or an insulator. They leave out the longitudinal shift, anharmonicity and the rest of the zone, so they can't show that a crystal is stable. Against 15 or more crystals' measurements, r²SCAN's and HSE06's highest frequency was typically 2 or 3% off, more if soft. Our DFT code gives the force constants, or VASP the forces on displaced atoms, from which our own scripts take them. The scripts impose the crystal's symmetry and the acoustic sum rule, and find the modes."}, "notes": ["Our DFT code calculated the vibrations at Γ by perturbation theory in HSEsol, for the relaxed crystal."], "values": {"lowest_optical_vibration_at_Γ_in_cm⁻¹": 308, "highest_vibration_at_Γ_without_the_longitudinal_shift_in_cm⁻¹": 308}, "structure": {"cell": {"a": 5.852}, "sites": [["In", "4a", 0, 0, 0], ["P", "4c", 0.25, 0.25, 0.25]], "relaxed_in": "HSEsol", "starting_structure": "a measured one from the Crystallography Open Database"}, "notes_on_the_results": {"notes": ["Optical vibrations at Γ in cm⁻¹: 308 (×3). Its kinetic energy is 79% P and 21% In. In a polar crystal these are the transverse frequencies.", "Each element's frequency in cm⁻¹, if one of its atoms moved in every primitive cell, all in step, with the other atoms held, as a root mean square over sites and directions: In 142 and P 274. The root mean square of all the frequencies at Γ, with the three acoustic ones as zero, is 218 cm⁻¹."]}, "run_times": {"this_calculation": ["Our DFT code, HSEsol DFPT Γ-point phonons with their ground state (2 atoms, 432 k-points): 44 s on 16 vCPUs (Intel Xeon)."]}}